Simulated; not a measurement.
{"formula": "ScIrAs", "space_group": "P-62m", "property": "Mössbauer parameters", "of": {"nucleus": "193Ir"}, "method": {"name": "r²SCAN", "program": "dft", "known_error": "These runs use's own PAW data, which differ from the ground state's."}, "notes": ["Spin–orbit coupling is left out, which can move the gradients at and beside Ir. In our tests it moved some heavy elements' by next to nothing, and Bi's in Bi₂Se₃ by over half."], "structure": {"cell": {"a": 6.51, "c": 4.023}, "sites": [["Sc", "3f", 0.4224, 0, 0], ["Ir", "3g", 0.7534, 0, 0.5], ["As", "1a", 0, 0, 0], ["As", "2d", "1/3", "2/3", 0.5]], "relaxed_in": "r²SCAN", "starting_structure": "a calculated one, made by putting other elements into a structure from the Materials Project or the Crystallography Open Database and relaxing it with the learned potential PET-OMat"}, "values": {"sites": {"Ir": {"isomer_shift_mm_per_s": -0.62, "quadrupole_splitting_mm_per_s": -1.03, "Vzz_1e21_V_per_m2": -6.49, "asymmetry": 0.43, "Vzz_axis": "along c"}}}, "ground_state": {"method": "r²SCAN", "program": "dft", "energy_above_hull_meV_per_atom": 25, "magnetic_order": "none"}, "notes_on_the_results": {"notes": ["The parameters are for atoms at rest. Velocities are for the γ ray of 73 keV. The splitting has the sign of eQVzz, for the ground level's tabulated quadrupole moment Q of +751 mb (Stone, IAEA, INDC(NDS)-0833, 2021).", "By Löwdin's projections in the DFT code, Ir's d orbitals hold 8.14 electrons, and dxy + dx²−y² − (dxz + dyz)/2 − dz² is −0.26, with z along the axis of Vzz. These counts move charge from anions to cations, so they compare only between sites with like neighbours, and to about 0.03 electron. A positive imbalance makes Vzz more positive, but uneven p orbitals, which aren't counted, often outweigh it.", "The isomer shift is against Ir metal, from the density at the nucleus by a straight line that is fitted to the measured shifts of 7 sites. So few sites make the known error itself unsure, and five of them are complex ions, which we calculated in salts of our own choice."]}, "run_times": {"this_property": ["r²SCAN single point with electric field gradients (9 atoms, 3,380 k-points): 83 s on 4 vCPUs (Intel Xeon).", "r²SCAN single point with electric field gradients on a coarser k-mesh as a check (9 atoms, 1,600 k-points): 80 s on 4 vCPUs (Intel Xeon).", "r²SCAN single point (9 atoms, 768 k-points): 26 s on 4 vCPUs (AMD EPYC).", "Together these used 13 vCPU-minutes."]}}